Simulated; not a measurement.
{"pair": "Xe–Ta", "atomic_numbers": [54, 73], "series": ["Short-range repulsion between Xe and another atom", "Short-range repulsion between Ta and another atom"], "about": "The energy of two neutral atoms as they're pushed together, over that of the separate atoms in the same method. It sets how an ion scatters and slows in plasma etching, sputtering and implantation. Each value is that of the lowest electronic state found with the nuclei at rest. A real collision can be too fast to stay in that state, and can eject electrons, and in a solid the neighbours change the last few eV.", "method": "All-electron calculations in PySCF, spin-unrestricted, with scalar relativity (spin-free X2C), Gaussian nuclei, density fitting and no spin–orbit coupling. The basis is Dyall's uncontracted all-electron triple-zeta one, to which we added even-tempered diffuse functions, and d and f functions in its gaps. It has no counterpoise correction. Of the functionals, r²SCAN is the main one, and only ωB97M-V has a term for dispersion.", "search": "At each distance r²SCAN searched the spins and the numbers of filled σ, π, δ and φ orbitals, in the like double-zeta basis, with real orbitals and the symmetry C2v. It moved one electron at a time, tried the neighbouring distances' configurations and orbitals, and tried opposite spins on the two atoms. The other methods ranked up to twelve of its configurations within 2 eV of its lowest, in that basis. Its own lowest few and each of theirs were then run in the triple-zeta basis, where each method gives its lowest. They all start from r²SCAN's orbitals, so they can miss a state that it puts higher or lacks, as where Hartree–Fock would part the two spins further, or slide into another of the same symmetry. No solution's stability was tested, so one may be a saddle point, and too high. For each free atom, up to eight within 2 eV were run in every method. A d-block atom was also run from every high-spin filling of its s and d orbitals, and of their hybrids. Under about 100 eV, Hartree–Fock then made a like search of its own for the pair, and gives the lower of its two results. MP2 and CCSD(T) weren't run on that search's states.", "correlated_methods": "CCSD(T) is unrestricted MP2 in the triple-zeta basis, plus the difference between CCSD(T) and MP2 in the double-zeta one, without its highest empty orbitals. For the pair it's the lowest over the configurations that are lowest in r²SCAN, ωB97M-V or MP2. A run with an amplitude over 0.6 has broken down, and isn't counted, for the pair or for an atom. CCSD(T) also needs the same Hartree–Fock determinant in both bases. So under 100 eV it isn't given where a jump in the difference between their MP2 correlation energies suggests otherwise, as at about 0.2% of points. MP2 and CCSD(T) correlate the outer 45 of the 127 electrons, and are given only at distances where a gap still lies between those and the rest. In MP2 tests of four heavy pairs that freeze shallow shells, that raised the repulsion by up to 4% at 20 to 110 eV, and by up to 16% at a few eV.", "formulas": "ZBL, Kr–C and Molière aren't calculations of this pair. They're the general screened Coulomb formulas that simulators of sputtering and implantation use, with the last two on Firsov's screening length, as in SDTrimSP's manual (Mutzke et al., report IPP 2019-02).", "numerical_checks": "A sample of 89 pairs was searched again, about twice as widely. Atoms with open d shells are the hardest to search, and there is one such atom in 39 of those pairs, and two in 14. Of the sample's 1845 distances, the second search was over 0.05 eV lower at 5 (at worst by 0.08 eV, for Mg–La at 2.2 Å, or 4% of its energy of 2.11 eV), and the first at 4 (at worst by 0.12 eV, for Br–Zr at 2 Å, or 7.1% of its energy of -1.67 eV). At 24 test geometries of 12 pairs, a much finer grid, exact integrals on the same density, and dropping fewer nearly dependent functions each moved r²SCAN's repulsion by at most 0.004 eV, and at most 0.7%.", "lab_check": "This sort of pair hasn't been checked against measurements, which we have only for pairs of noble gases. Pairs of noble gases missed our check against 26 curves of 14 pairs, which were fitted to the scattering of fast beams between 1954 and 1974, and mostly come from one review (Leonas, Sov. Phys. Usp. 15, 266 (1973)). At the middles of those curves, from 0.4 to 78 eV, r²SCAN's closest approach is off by a mean 5.4% (the mark was 5%, the signed mean is +3.7% and the worst 13%), CCSD(T)'s by 5.4% and the ZBL formula's by 9.7%. In its changes between pairs, of a mean 0.61 Å, r²SCAN is off by 21% (the mark was a third), with the right sign in 219 of the 222 over 0.1 Å.", "doubts": ["All the methods lack spin–orbit coupling, which is strong in Ta. In rough tests of six pairs with W, Pt, Pb or Bi (smeared r²SCAN without spin, in the double-zeta basis), it raised the repulsion by 8 to 48% at 2 to 5 eV, and moved it by up to 5% near 35 eV, and by at most 0.6% over 200 eV. So the last few eV are probably too low, and the free atom's spin needn't be the real one's."], "free_atoms_in_r²SCAN": {"Xe": {"spin": 0, "highest_filled_level_eV": -8.59}, "Ta": {"spin": 3, "highest_filled_level_eV": -4.72}}, "energies_eV": [{"distance_Å": 0.4, "r²SCAN": 8455.9, "LDA": 8435.0, "PBE0": 8450.7, "ωB97M-V": 8456.0, "Hartree–Fock": 8463.6, "ZBL": 9433.9, "Kr–C": 8208.9, "Molière": 9958.6}, {"distance_Å": 0.45, "r²SCAN": 5840.9, "LDA": 5824.5, "PBE0": 5837.9, "ωB97M-V": 5842.3, "Hartree–Fock": 5849.0, "ZBL": 6642.0, "Kr–C": 5705.7, "Molière": 7190.5}, {"distance_Å": 0.5, "r²SCAN": 4171.2, "LDA": 4157.9, "PBE0": 4169.3, "ωB97M-V": 4173.3, "Hartree–Fock": 4179.5, "ZBL": 4784.1, "Kr–C": 4056.2, "Molière": 5269.9}, {"distance_Å": 0.6, "r²SCAN": 2286.3, "LDA": 2276.0, "PBE0": 2285.7, "ωB97M-V": 2288.8, "Hartree–Fock": 2297.2, "MP2": 2286.2, "CCSD(T)": 2289.9, "ZBL": 2616.4, "Kr–C": 2161.9, "Molière": 2922.3}, {"distance_Å": 0.7, "r²SCAN": 1311.0, "LDA": 1302.4, "PBE0": 1311.0, "ωB97M-V": 1313.4, "Hartree–Fock": 1322.7, "MP2": 1308.9, "CCSD(T)": 1313.8, "ZBL": 1508.7, "Kr–C": 1215.1, "Molière": 1669.8}, {"distance_Å": 0.8, "r²SCAN": 779.4, "LDA": 772.4, "PBE0": 779.8, "ωB97M-V": 781.7, "Hartree–Fock": 790.7, "MP2": 777.3, "CCSD(T)": 781.8, "ZBL": 905.1, "Kr–C": 709.0, "Molière": 974.5}, {"distance_Å": 0.9, "r²SCAN": 486.3, "LDA": 480.3, "PBE0": 486.7, "ωB97M-V": 488.2, "Hartree–Fock": 496.4, "MP2": 484.5, "CCSD(T)": 488.2, "ZBL": 560.5, "Kr–C": 425.0, "Molière": 577.9}, {"distance_Å": 1.0, "r²SCAN": 314.5, "LDA": 309.3, "PBE0": 315.0, "ωB97M-V": 316.3, "Hartree–Fock": 323.8, "MP2": 313.1, "CCSD(T)": 316.4, "ZBL": 356.5, "Kr–C": 259.7, "Molière": 346.9}, {"distance_Å": 1.1, "r²SCAN": 207.6, "LDA": 203.0, "PBE0": 208.0, "ωB97M-V": 209.2, "Hartree–Fock": 216.3, "MP2": 206.3, "CCSD(T)": 209.3, "ZBL": 232.2, "Kr–C": 161.1, "Molière": 210.4}, {"distance_Å": 1.2, "r²SCAN": 139.7, "LDA": 135.7, "PBE0": 140.0, "ωB97M-V": 141.1, "Hartree–Fock": 147.4, "MP2": 138.4, "CCSD(T)": 141.1, "ZBL": 154.5, "Kr–C": 101.0, "Molière": 128.7}, {"distance_Å": 1.3, "r²SCAN": 95.86, "LDA": 92.37, "PBE0": 96.15, "ωB97M-V": 97.25, "Hartree–Fock": 102.0, "MP2": 94.56, "CCSD(T)": 96.93, "ZBL": 104.8, "Kr–C": 63.9, "Molière": 79.24}, {"distance_Å": 1.4, "r²SCAN": 66.02, "LDA": 63.08, "PBE0": 66.29, "ωB97M-V": 67.23, "Hartree–Fock": 70.67, "MP2": 64.97, "CCSD(T)": 66.93, "ZBL": 72.31, "Kr–C": 40.7, "Molière": 49.09}, {"distance_Å": 1.5, "r²SCAN": 45.36, "LDA": 42.81, "PBE0": 45.43, "ωB97M-V": 46.2, "Hartree–Fock": 49.49, "MP2": 44.51, "CCSD(T)": 46.12, "ZBL": 50.69, "Kr–C": 26.08, "Molière": 30.57}, {"distance_Å": 1.6, "r²SCAN": 31.19, "LDA": 28.94, "PBE0": 31.21, "ωB97M-V": 31.89, "Hartree–Fock": 34.85, "MP2": 30.44, "CCSD(T)": 31.83, "ZBL": 36.04, "Kr–C": 16.79, "Molière": 19.12}, {"distance_Å": 1.8, "r²SCAN": 14.73, "LDA": 13.11, "PBE0": 14.85, "ωB97M-V": 15.38, "Hartree–Fock": 17.43, "MP2": 14.26, "CCSD(T)": 15.29, "ZBL": 18.88, "Kr–C": 7.045, "Molière": 7.563}, {"distance_Å": 2.0, "r²SCAN": 6.737, "LDA": 5.59, "PBE0": 6.857, "ωB97M-V": 7.295, "Hartree–Fock": 8.752, "MP2": 6.521, "CCSD(T)": 7.197, "ZBL": 10.28, "Kr–C": 2.994, "Molière": 3.029}, {"distance_Å": 2.2, "r²SCAN": 2.957, "LDA": 2.135, "PBE0": 3.108, "ωB97M-V": 3.42, "Hartree–Fock": 4.417, "MP2": 2.929, "CCSD(T)": 3.311, "ZBL": 5.757, "Kr–C": 1.285, "Molière": 1.226}, {"distance_Å": 2.4, "r²SCAN": 1.237, "LDA": 0.652, "PBE0": 1.394, "ωB97M-V": 1.61, "Hartree–Fock": 2.275, "MP2": 1.376, "CCSD(T)": 1.51, "ZBL": 3.294, "Kr–C": 0.556, "Molière": 0.5}, {"distance_Å": 2.6, "r²SCAN": 0.503, "LDA": 0.068, "PBE0": 0.654, "ωB97M-V": 0.786, "Hartree–Fock": 1.241, "MP2": 0.662, "CCSD(T)": 0.708, "ZBL": 1.914, "Kr–C": 0.243, "Molière": 0.205}, {"distance_Å": 2.8, "r²SCAN": 0.226, "LDA": -0.136, "PBE0": 0.325, "ωB97M-V": 0.408, "Hartree–Fock": 0.752, "MP2": 0.328, "CCSD(T)": 0.351, "ZBL": 1.126, "Kr–C": 0.106, "Molière": 0.085}, {"distance_Å": 3.0, "r²SCAN": 0.125, "LDA": -0.194, "PBE0": 0.171, "ωB97M-V": 0.219, "Hartree–Fock": 0.522, "MP2": 0.16, "CCSD(T)": 0.184, "ZBL": 0.668, "Kr–C": 0.047, "Molière": 0.035}, {"distance_Å": 3.25, "r²SCAN": 0.043, "LDA": -0.196, "PBE0": 0.076, "ωB97M-V": 0.091, "Hartree–Fock": 0.39, "MP2": 0.049, "CCSD(T)": 0.077, "ZBL": 0.351, "Kr–C": 0.017, "Molière": 0.012}, {"distance_Å": 3.5, "r²SCAN": 0.008, "LDA": -0.173, "PBE0": 0.028, "ωB97M-V": 0.021, "Hartree–Fock": 0.28, "MP2": -0.01, "CCSD(T)": 0.017, "ZBL": 0.186, "Kr–C": 0.006, "Molière": 0.004}], "closest_approach": {"about": "The turning point of a head-on collision with that energy in the centre-of-mass frame, by interpolating each method's energies.", "values": [{"energy_eV": 1, "distance_Å": {"r²SCAN": 2.447, "LDA": 2.334, "PBE0": 2.486, "ωB97M-V": 2.531, "Hartree–Fock": 2.681, "MP2": 2.486, "CCSD(T)": 2.507, "ZBL": 2.845, "Kr–C": 2.26, "Molière": 2.245}, "formulas'_errors_in_%_of_r²SCAN's_distance": {"ZBL": 16.3, "Kr–C": -7.7, "Molière": -8.3}, "of_the_methods_but_Hartree–Fock": {"spread_in_%_of_r²SCAN's_distance": 8.1, "against_ZBL": "all stop the atoms closer together"}}, {"energy_eV": 3, "distance_Å": {"r²SCAN": 2.197, "LDA": 2.132, "PBE0": 2.209, "ωB97M-V": 2.235, "Hartree–Fock": 2.315, "MP2": 2.194, "CCSD(T)": 2.225, "ZBL": 2.434, "Kr–C": 2.0, "Molière": 2.002}, "formulas'_errors_in_%_of_r²SCAN's_distance": {"ZBL": 10.8, "Kr–C": -9.0, "Molière": -8.9}, "of_the_methods_but_Hartree–Fock": {"spread_in_%_of_r²SCAN's_distance": 4.7, "against_ZBL": "all stop the atoms closer together"}}, {"energy_eV": 10, "distance_Å": {"r²SCAN": 1.9, "LDA": 1.865, "PBE0": 1.903, "ωB97M-V": 1.916, "Hartree–Fock": 1.961, "MP2": 1.891, "CCSD(T)": 1.913, "ZBL": 2.009, "Kr–C": 1.719, "Molière": 1.739}, "formulas'_errors_in_%_of_r²SCAN's_distance": {"ZBL": 5.7, "Kr–C": -9.5, "Molière": -8.5}, "of_the_methods_but_Hartree–Fock": {"spread_in_%_of_r²SCAN's_distance": 2.7, "against_ZBL": "all stop the atoms closer together"}}, {"energy_eV": 30, "distance_Å": {"r²SCAN": 1.61, "LDA": 1.591, "PBE0": 1.611, "ωB97M-V": 1.617, "Hartree–Fock": 1.643, "MP2": 1.604, "CCSD(T)": 1.616, "ZBL": 1.655, "Kr–C": 1.468, "Molière": 1.504}, "formulas'_errors_in_%_of_r²SCAN's_distance": {"ZBL": 2.8, "Kr–C": -8.8, "Molière": -6.6}, "of_the_methods_but_Hartree–Fock": {"spread_in_%_of_r²SCAN's_distance": 1.6, "against_ZBL": "all stop the atoms closer together"}}, {"energy_eV": 100, "distance_Å": {"r²SCAN": 1.289, "LDA": 1.279, "PBE0": 1.289, "ωB97M-V": 1.292, "Hartree–Fock": 1.305, "MP2": 1.285, "CCSD(T)": 1.292, "ZBL": 1.312, "Kr–C": 1.202, "Molière": 1.252}, "formulas'_errors_in_%_of_r²SCAN's_distance": {"ZBL": 1.8, "Kr–C": -6.7, "Molière": -2.9}, "of_the_methods_but_Hartree–Fock": {"spread_in_%_of_r²SCAN's_distance": 1.0, "against_ZBL": "all stop the atoms closer together"}}, {"energy_eV": 300, "distance_Å": {"r²SCAN": 1.011, "LDA": 1.007, "PBE0": 1.012, "ωB97M-V": 1.013, "Hartree–Fock": 1.019, "MP2": 1.01, "CCSD(T)": 1.013, "ZBL": 1.04, "Kr–C": 0.97, "Molière": 1.029}, "formulas'_errors_in_%_of_r²SCAN's_distance": {"ZBL": 2.8, "Kr–C": -4.0, "Molière": 1.8}, "of_the_methods_but_Hartree–Fock": {"spread_in_%_of_r²SCAN's_distance": 0.5, "against_ZBL": "all stop the atoms closer together"}}, {"energy_eV": 1000, "distance_Å": {"r²SCAN": 0.751, "LDA": 0.75, "PBE0": 0.751, "ωB97M-V": 0.751, "Hartree–Fock": 0.753, "MP2": 0.751, "CCSD(T)": 0.752, "ZBL": 0.78, "Kr–C": 0.735, "Molière": 0.795}, "formulas'_errors_in_%_of_r²SCAN's_distance": {"ZBL": 3.8, "Kr–C": -2.1, "Molière": 5.9}, "of_the_methods_but_Hartree–Fock": {"spread_in_%_of_r²SCAN's_distance": 0.3, "against_ZBL": "all stop the atoms closer together"}}, {"energy_eV": 3000, "distance_Å": {"r²SCAN": 0.553, "LDA": 0.553, "PBE0": 0.553, "ωB97M-V": 0.554, "Hartree–Fock": 0.554, "ZBL": 0.576, "Kr–C": 0.547, "Molière": 0.595}, "formulas'_errors_in_%_of_r²SCAN's_distance": {"ZBL": 4.2, "Kr–C": -1.2, "Molière": 7.6}, "of_the_methods_but_Hartree–Fock": {"spread_in_%_of_r²SCAN's_distance": 0.1, "against_ZBL": "all stop the atoms closer together"}}]}, "momentum_transfer_cross_section": {"about": "The classical scattering integral of 1 − cos θ over the impact area, at that energy in the centre-of-mass frame, by our own quadrature. A calculated curve counts only where it's positive, so the pair's attraction is left out. The nuclear stopping is the energy that the moving atom loses to one at rest, integrated over the impact area, and so is that area times half its loss in a head-on collision. It's for the elements' mean masses, and leaves out electronic stopping.", "values": [{"energy_eV": 100, "area_Å²": {"r²SCAN": 6.01, "LDA": 5.92, "PBE0": 6.01, "ωB97M-V": 6.04, "Hartree–Fock": 6.16, "MP2": 5.97, "CCSD(T)": 6.03, "ZBL": 6.2, "Kr–C": 5.11, "Molière": 5.48}, "formulas'_errors_in_%_of_r²SCAN's_area": {"ZBL": 3.2, "Kr–C": -14.9, "Molière": -8.8}, "nuclear_stopping": {"Xe on Ta": {"energy_in_the_laboratory_eV": 173, "eV_Å²": {"r²SCAN": 505.0, "ZBL": 521.0}}, "Ta on Xe": {"energy_in_the_laboratory_eV": 238, "eV_Å²": {"r²SCAN": 696.0, "ZBL": 719.0}}}}, {"energy_eV": 300, "area_Å²": {"r²SCAN": 3.79, "LDA": 3.76, "PBE0": 3.79, "ωB97M-V": 3.8, "Hartree–Fock": 3.86, "MP2": 3.78, "CCSD(T)": 3.8, "ZBL": 3.96, "Kr–C": 3.41, "Molière": 3.78}, "formulas'_errors_in_%_of_r²SCAN's_area": {"ZBL": 4.3, "Kr–C": -10.0, "Molière": -0.2}, "nuclear_stopping": {"Xe on Ta": {"energy_in_the_laboratory_eV": 518, "eV_Å²": {"r²SCAN": 957.0, "ZBL": 998.0}}, "Ta on Xe": {"energy_in_the_laboratory_eV": 713, "eV_Å²": {"r²SCAN": 1320.0, "ZBL": 1380.0}}}}, {"energy_eV": 1000, "area_Å²": {"r²SCAN": 2.13, "LDA": 2.12, "PBE0": 2.13, "ωB97M-V": 2.14, "Hartree–Fock": 2.15, "MP2": 2.13, "CCSD(T)": 2.14, "ZBL": 2.29, "Kr–C": 2.03, "Molière": 2.34}, "formulas'_errors_in_%_of_r²SCAN's_area": {"ZBL": 7.2, "Kr–C": -5.0, "Molière": 9.6}, "nuclear_stopping": {"Xe on Ta": {"energy_in_the_laboratory_eV": 1726, "eV_Å²": {"r²SCAN": 1790.0, "ZBL": 1920.0}}, "Ta on Xe": {"energy_in_the_laboratory_eV": 2378, "eV_Å²": {"r²SCAN": 2470.0, "ZBL": 2650.0}}}}, {"energy_eV": 3000, "area_Å²": {"r²SCAN": 1.2, "LDA": 1.19, "PBE0": 1.2, "ωB97M-V": 1.2, "Hartree–Fock": 1.2, "ZBL": 1.29, "Kr–C": 1.16, "Molière": 1.37}, "formulas'_errors_in_%_of_r²SCAN's_area": {"ZBL": 8.1, "Kr–C": -3.1, "Molière": 14.8}, "nuclear_stopping": {"Xe on Ta": {"energy_in_the_laboratory_eV": 5177, "eV_Å²": {"r²SCAN": 3020.0, "ZBL": 3260.0}}, "Ta on Xe": {"energy_in_the_laboratory_eV": 7135, "eV_Å²": {"r²SCAN": 4160.0, "ZBL": 4500.0}}}}]}, "electronic_states": {"about": "In r²SCAN. The screening is the energy as a share of the bare nuclei's repulsion. The spin is the excess of electrons with one spin over those with the other, or 2S. Where S² is well over S(S + 1), the determinant mixes several spin states, and its spin needn't be the true ground state's. Other methods' spins are given where their lowest configuration's differs. A dipole is positive if the second atom's end is. The next configuration's energy is over the lowest's, and is given only where one that was run lies within 1 eV. It has to differ in its numbers of σ, π, δ or φ electrons, or of doubly filled orbitals.", "values": [{"distance_Å": 0.4, "screening": 0.0596, "electrons": "43 σ, 52 π, 24 δ, 8 φ", "spin": 1, "S²": 0.76, "highest_filled_level_eV": -4.64, "dipole_D": 1.56, "starts_tried": 14}, {"distance_Å": 0.45, "screening": 0.0463, "electrons": "44 σ, 52 π, 24 δ, 7 φ", "spin": 1, "S²": 0.92, "highest_filled_level_eV": -4.71, "dipole_D": 3.47, "next_configuration_eV": 0.84, "starts_tried": 16}, {"distance_Å": 0.5, "screening": 0.0367, "electrons": "45 σ, 52 π, 24 δ, 6 φ", "spin": 1, "S²": 1.75, "highest_filled_level_eV": -5.37, "dipole_D": 2.88, "spin_in_other_methods": {"LDA": 3, "PBE0": 3, "ωB97M-V": 3, "Hartree–Fock": 3}, "next_configuration_eV": 0.86, "starts_tried": 19}, {"distance_Å": 0.6, "screening": 0.0242, "electrons": "46 σ, 52 π, 24 δ, 5 φ", "spin": 1, "S²": 0.75, "highest_filled_level_eV": -4.71, "dipole_D": -2.11, "starts_tried": 16}, {"distance_Å": 0.7, "screening": 0.0162, "electrons": "46 σ, 53 π, 24 δ, 4 φ", "spin": 1, "S²": 0.77, "highest_filled_level_eV": -2.49, "dipole_D": -5.49, "next_configuration_eV": 0.47, "starts_tried": 16}, {"distance_Å": 0.8, "screening": 0.011, "electrons": "46 σ, 53 π, 24 δ, 4 φ", "spin": 1, "S²": 0.76, "highest_filled_level_eV": -2.91, "dipole_D": -5.2, "next_configuration_eV": 0.76, "starts_tried": 14}, {"distance_Å": 0.9, "screening": 0.00771, "electrons": "46 σ, 53 π, 24 δ, 4 φ", "spin": 1, "S²": 0.76, "highest_filled_level_eV": -3.35, "dipole_D": -4.68, "spin_in_other_methods": {"Hartree–Fock": 3}, "next_configuration_eV": 0.34, "starts_tried": 12}, {"distance_Å": 1.0, "screening": 0.00554, "electrons": "46 σ, 53 π, 24 δ, 4 φ", "spin": 1, "S²": 0.76, "highest_filled_level_eV": -3.48, "dipole_D": -3.68, "spin_in_other_methods": {"Hartree–Fock": 3}, "next_configuration_eV": 0.55, "starts_tried": 10}, {"distance_Å": 1.1, "screening": 0.00402, "electrons": "46 σ, 53 π, 24 δ, 4 φ", "spin": 1, "S²": 0.76, "highest_filled_level_eV": -3.46, "dipole_D": -2.52, "starts_tried": 15}, {"distance_Å": 1.2, "screening": 0.00295, "electrons": "46 σ, 53 π, 24 δ, 4 φ", "spin": 1, "S²": 0.77, "highest_filled_level_eV": -3.52, "dipole_D": -1.76, "next_configuration_eV": 0.62, "starts_tried": 16}, {"distance_Å": 1.3, "screening": 0.0022, "electrons": "47 σ, 52 π, 24 δ, 4 φ", "spin": 1, "S²": 0.75, "highest_filled_level_eV": -3.65, "dipole_D": -1.24, "spin_in_other_methods": {"Hartree–Fock": 5}, "next_configuration_eV": 0.22, "starts_tried": 20}, {"distance_Å": 1.4, "screening": 0.00163, "electrons": "48 σ, 52 π, 23 δ, 4 φ", "spin": 1, "S²": 0.76, "highest_filled_level_eV": -3.55, "dipole_D": -0.2, "spin_in_other_methods": {"Hartree–Fock": 5}, "next_configuration_eV": 0.09, "starts_tried": 27}, {"distance_Å": 1.5, "screening": 0.0012, "electrons": "48 σ, 53 π, 22 δ, 4 φ", "spin": 3, "S²": 3.77, "highest_filled_level_eV": -3.6, "dipole_D": -0.26, "spin_in_other_methods": {"Hartree–Fock": 5}, "next_configuration_eV": 0.14, "starts_tried": 20}, {"distance_Å": 1.6, "screening": 0.000879, "electrons": "48 σ, 53 π, 22 δ, 4 φ", "spin": 3, "S²": 3.77, "highest_filled_level_eV": -3.54, "dipole_D": -0.36, "spin_in_other_methods": {"Hartree–Fock": 5}, "next_configuration_eV": 0.13, "starts_tried": 21}, {"distance_Å": 1.8, "screening": 0.000467, "electrons": "47 σ, 54 π, 22 δ, 4 φ", "spin": 5, "S²": 8.76, "highest_filled_level_eV": -3.44, "dipole_D": -0.31, "spin_in_other_methods": {"LDA": 3, "PBE0": 3, "ωB97M-V": 3, "MP2": 3, "CCSD(T)": 3}, "next_configuration_eV": 0.12, "starts_tried": 23}, {"distance_Å": 2.0, "screening": 0.000237, "electrons": "47 σ, 54 π, 22 δ, 4 φ", "spin": 5, "S²": 8.76, "highest_filled_level_eV": -3.35, "dipole_D": -0.7, "spin_in_other_methods": {"LDA": 3, "PBE0": 3, "ωB97M-V": 3, "MP2": 3, "CCSD(T)": 3}, "next_configuration_eV": 0.09, "starts_tried": 22}, {"distance_Å": 2.2, "screening": 0.000115, "electrons": "47 σ, 54 π, 22 δ, 4 φ", "spin": 5, "S²": 8.76, "highest_filled_level_eV": -3.11, "dipole_D": -1.15, "spin_in_other_methods": {"LDA": 3, "PBE0": 3, "ωB97M-V": 3, "MP2": 3, "CCSD(T)": 3}, "next_configuration_eV": 0.12, "starts_tried": 22}, {"distance_Å": 2.4, "screening": 5.23e-05, "electrons": "47 σ, 54 π, 22 δ, 4 φ", "spin": 5, "S²": 8.76, "highest_filled_level_eV": -3.0, "dipole_D": -1.53, "spin_in_other_methods": {"LDA": 3, "ωB97M-V": 3, "MP2": 3, "CCSD(T)": 3}, "next_configuration_eV": 0.13, "starts_tried": 22}, {"distance_Å": 2.6, "screening": 2.3e-05, "electrons": "47 σ, 54 π, 22 δ, 4 φ", "spin": 5, "S²": 8.76, "highest_filled_level_eV": -2.96, "dipole_D": -1.72, "spin_in_other_methods": {"LDA": 3, "PBE0": 3, "ωB97M-V": 3, "MP2": 3, "CCSD(T)": 3}, "next_configuration_eV": 0.1, "starts_tried": 21}, {"distance_Å": 2.8, "screening": 1.12e-05, "electrons": "47 σ, 54 π, 22 δ, 4 φ", "spin": 5, "S²": 8.76, "highest_filled_level_eV": -2.95, "dipole_D": -1.73, "spin_in_other_methods": {"LDA": 3, "PBE0": 3, "ωB97M-V": 3, "MP2": 3, "CCSD(T)": 3}, "next_configuration_eV": 0.05, "starts_tried": 21}, {"distance_Å": 3.0, "screening": 6.62e-06, "electrons": "48 σ, 54 π, 21 δ, 4 φ", "spin": 3, "S²": 3.79, "highest_filled_level_eV": -4.08, "dipole_D": -2.48, "spin_in_other_methods": {"Hartree–Fock": 5}, "next_configuration_eV": 0.02, "starts_tried": 21}, {"distance_Å": 3.25, "screening": 2.46e-06, "electrons": "48 σ, 54 π, 21 δ, 4 φ", "spin": 3, "S²": 3.8, "highest_filled_level_eV": -4.25, "dipole_D": -1.95, "spin_in_other_methods": {"Hartree–Fock": 5}, "next_configuration_eV": 0.11, "starts_tried": 21}, {"distance_Å": 3.5, "screening": 5.08e-07, "electrons": "48 σ, 54 π, 21 δ, 4 φ", "spin": 3, "S²": 3.79, "highest_filled_level_eV": -4.39, "dipole_D": -1.42, "next_configuration_eV": 0.1, "starts_tried": 21}]}, "convergence_with_the_basis": [{"distance_Å": 0.6, "r²SCAN_eV": {"double_zeta": 2317.5, "triple_zeta": 2286.3, "quadruple_zeta": 2274.9}, "triple_over_quadruple_in_%": 0.5}, {"distance_Å": 1.0, "r²SCAN_eV": {"double_zeta": 321.4, "triple_zeta": 314.5, "quadruple_zeta": 311.9}, "triple_over_quadruple_in_%": 0.9}, {"distance_Å": 1.6, "r²SCAN_eV": {"double_zeta": 31.66, "triple_zeta": 31.19, "quadruple_zeta": 30.82}, "triple_over_quadruple_in_%": 1.2}, {"distance_Å": 2.2, "r²SCAN_eV": {"double_zeta": 3.016, "triple_zeta": 2.957, "quadruple_zeta": 2.928}, "triple_over_quadruple_in_%": 1.0}], "against_VASP": {"about": "How close VASP's PAW files can come. These are other runs than those above: r²SCAN without spin and with Fermi smearing of 0.3 eV, for the pair and its atoms, so that both codes treat spin and occupations alike. The values are free energies. VASP had its PBE-made files, a cubic box of 11 Å and the stated cutoff. Its error is against PySCF with all electrons, and includes those of its frozen cores, its overlapping spheres, its cutoff and its box, and that of PySCF's basis. The box's reached 3.5% in tests with Cs, at 3 eV. VASP's error is given as a percentage only where the all-electron repulsion is over 3 eV. A null is a run that didn't converge or finish, as VASP's may not where its spheres overlap far.", "values": [{"distance_Å": 1.1, "all_electrons_eV": 206.4, "VASP_eV": {"Xe and Ta at 400 eV": 130.6, "Xe and Ta_pv at 400 eV": 197.9, "Xe_sv_GW and Ta_sv_GW at 900 eV": 215.4}, "error_in_%": {"Xe and Ta at 400 eV": -36.7, "Xe and Ta_pv at 400 eV": -4.1, "Xe_sv_GW and Ta_sv_GW at 900 eV": 4.4}}, {"distance_Å": 1.2, "all_electrons_eV": 138.4, "VASP_eV": {"Xe and Ta at 400 eV": 101.2, "Xe and Ta_pv at 400 eV": 140.9, "Xe_sv_GW and Ta_sv_GW at 900 eV": 143.4}, "error_in_%": {"Xe and Ta at 400 eV": -26.9, "Xe and Ta_pv at 400 eV": 1.7, "Xe_sv_GW and Ta_sv_GW at 900 eV": 3.6}}, {"distance_Å": 1.3, "all_electrons_eV": 94.77, "VASP_eV": {"Xe and Ta at 400 eV": 77.04, "Xe and Ta_pv at 400 eV": 99.86, "Xe_sv_GW and Ta_sv_GW at 900 eV": 97.71}, "error_in_%": {"Xe and Ta at 400 eV": -18.7, "Xe and Ta_pv at 400 eV": 5.4, "Xe_sv_GW and Ta_sv_GW at 900 eV": 3.1}}, {"distance_Å": 1.4, "all_electrons_eV": 64.88, "VASP_eV": {"Xe and Ta at 400 eV": 57.5, "Xe and Ta_pv at 400 eV": 70.16, "Xe_sv_GW and Ta_sv_GW at 900 eV": 66.83}, "error_in_%": {"Xe and Ta at 400 eV": -11.4, "Xe and Ta_pv at 400 eV": 8.1, "Xe_sv_GW and Ta_sv_GW at 900 eV": 3.0}}, {"distance_Å": 1.5, "all_electrons_eV": 44.31, "VASP_eV": {"Xe and Ta at 400 eV": 42.31, "Xe and Ta_pv at 400 eV": 49.01, "Xe_sv_GW and Ta_sv_GW at 900 eV": 45.49}, "error_in_%": {"Xe and Ta at 400 eV": -4.5, "Xe and Ta_pv at 400 eV": 10.6, "Xe_sv_GW and Ta_sv_GW at 900 eV": 2.7}}, {"distance_Å": 1.6, "all_electrons_eV": 30.3, "VASP_eV": {"Xe and Ta at 400 eV": 30.61, "Xe and Ta_pv at 400 eV": 33.95, "Xe_sv_GW and Ta_sv_GW at 900 eV": 30.92}, "error_in_%": {"Xe and Ta at 400 eV": 1.0, "Xe and Ta_pv at 400 eV": 12.1, "Xe_sv_GW and Ta_sv_GW at 900 eV": 2.0}}, {"distance_Å": 1.8, "all_electrons_eV": 14.02, "VASP_eV": {"Xe and Ta at 400 eV": 15.11, "Xe and Ta_pv at 400 eV": 15.8, "Xe_sv_GW and Ta_sv_GW at 900 eV": 14.16}, "error_in_%": {"Xe and Ta at 400 eV": 7.7, "Xe and Ta_pv at 400 eV": 12.7, "Xe_sv_GW and Ta_sv_GW at 900 eV": 1.0}}, {"distance_Å": 2.0, "all_electrons_eV": 6.314, "VASP_eV": {"Xe and Ta at 400 eV": 6.962, "Xe and Ta_pv at 400 eV": 7.113, "Xe_sv_GW and Ta_sv_GW at 900 eV": 6.338}, "error_in_%": {"Xe and Ta at 400 eV": 10.3, "Xe and Ta_pv at 400 eV": 12.7, "Xe_sv_GW and Ta_sv_GW at 900 eV": 0.4}}, {"distance_Å": 2.2, "all_electrons_eV": 2.744, "VASP_eV": {"Xe and Ta at 400 eV": 3.068, "Xe and Ta_pv at 400 eV": 3.122, "Xe_sv_GW and Ta_sv_GW at 900 eV": 2.738}}, {"distance_Å": 2.4, "all_electrons_eV": 1.158, "VASP_eV": {"Xe and Ta at 400 eV": 1.312, "Xe and Ta_pv at 400 eV": 1.351, "Xe_sv_GW and Ta_sv_GW at 900 eV": 1.146}}]}, "run_times": ["a free atom's levels in PySCF, in r²SCAN and then Hartree–Fock, to choose its frozen core, 2 runs (1 atoms): 4 to 37 s each on 16 vCPUs (AMD EPYC).", "all-electron runs of a free atom in PySCF: a search of its configurations in r²SCAN, and then LDA, PBE0, ωB97M-V, Hartree–Fock, MP2 and CCSD(T), 2 runs (1 atoms): 33 to 904 s each on 16 vCPUs (AMD EPYC).", "all-electron runs of the pair at each distance in PySCF: a search of its configurations in r²SCAN, and then LDA, PBE0, ωB97M-V, Hartree–Fock, MP2 and CCSD(T) (2 atoms): 19,926 s on 32 vCPUs (AMD EPYC).", "a search of the pair's configurations, in all-electron Hartree–Fock in PySCF (2 atoms): 7,602 s on 32 vCPUs (AMD EPYC).", "all-electron runs of a free atom in PySCF, from each high-spin filling of its s and d orbitals: r²SCAN, LDA, PBE0, ωB97M-V, Hartree–Fock, MP2 and CCSD(T) (1 atoms): 294 s on 16 vCPUs (AMD EPYC).", "all-electron r²SCAN single points without spin in PySCF, of the pair and its atoms (2 atoms): 376 s on 16 vCPUs (AMD EPYC)."]}